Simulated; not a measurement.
{"formula": "LaRu4P12", "space_group": "Im-3", "property": "relaxed structure and formation energy", "method": {"name": "r²SCAN", "program": "dft", "known_error": "On compounds other than oxides and halides in our tests, it missed measured formation enthalpies by 0.06 eV per atom and volumes by 1.6% on average. Its competing phases and elements may have used any of our builds. Put on one zero, their energies agreed within 0.13 meV per atom in nine of ten, but about one magnetic run in fifty ended in another state."}, "notes": ["A learned potential took the relaxation's first steps, and DFT finished it. No distortion of lower symmetry was looked for, except any that an order of spins or orbitals brings, so the crystal may be unstable against one.", "The hull is built from a list of measured and predicted phases of these elements, in the same method. Most of those were relaxed by a learned potential and then loosely by DFT, which in a few left the potential's cell as it was.", "In our tests the cohesive energies of 22 transition metals missed by 0.4 eV per atom on average, and a compound carries its elements' errors in proportion.", "The states at the Fermi level are averaged over about 0.1 eV.", "The formation energy is relative to double hcp La, hcp Ru and black P (measured enthalpies usually start from red P or else from white P, which lies higher).", "Our list of phases has no other structure of this formula, so none was compared."], "structure": {"cell": {"a": 8.085}, "sites": [["La", "2a", 0, 0, 0], ["Ru", "8c", 0.25, 0.25, 0.25], ["P", "24g", 0, 0.1439, 0.3583]], "relaxed_in": "r²SCAN", "before_relaxation": {"source": "a calculated one from the Materials Project", "space_group": "Im-3", "cell": {"a": 8.08}, "sites": [["La", "2a", 0, 0, 0], ["Ru", "8c", 0.25, 0.25, 0.25], ["P", "24g", 0, 0.1437, 0.3586]]}}, "values": {"formation_energy_eV_per_atom": -0.773, "energy_above_hull_meV_per_atom": 0, "cohesive_energy_eV_per_atom": 4.88, "band_gap_eV": 0.0, "states_at_fermi_level_per_eV_per_atom": 0.26, "unenhanced_sommerfeld_coefficient_mJ_per_K2_per_mol_of_atoms": 0.62, "density_g_per_cm3": 5.75, "volume_Å3_per_atom": 15.54, "magnetic_order": "none", "dimensions_of_bonding": 3, "is_polar": false, "nearest_neighbours_Å": {"P–P": 2.29, "Ru–P": 2.36, "La–P": 3.12}, "neighbours": {"La": "12 P at 3.12 Å and 8 Ru at 3.50 Å", "Ru": "6 P at 2.36 Å and 2 La at 3.50 Å [RuP₆ octahedron, angles 82 to 98°]", "P": "2 P at 2.29 and 2.33 Å, 2 Ru at 2.36 Å and 1 La at 3.12 Å"}, "lowest_mixture_of_other_formulas": [{"formula": "RuP3", "space_group": "P-1", "share_of_atoms": 0.706, "formation_energy_eV_per_atom": -0.606, "structure_is_from": "the Materials Project"}, {"formula": "RuP2", "space_group": "Pnnm", "share_of_atoms": 0.176, "formation_energy_eV_per_atom": -0.69, "structure_is_from": "the Materials Project"}, {"formula": "LaP", "space_group": "Fm-3m", "share_of_atoms": 0.118, "formation_energy_eV_per_atom": -1.823, "structure_is_from": "the Materials Project"}], "energy_above_that_mixture_meV_per_atom": -9}, "measured": ["The measured bulk modulus is 170 GPa, by x-ray diffraction under pressure, on a powder (Kawamura et al., Journal of the Physical Society of Japan, 2013).", "The measured Debye temperature is 603 K, from the low-temperature heat capacity, on a polycrystal (Matsuhira et al., Journal of the Physical Society of Japan, 2009).", "The measured electron–phonon coupling is 0.65, by McMillan's formula from the critical temperature (Saha et al., arXiv:cond-mat/0504602, 2005).", "The measured superconducting critical temperature is 7.2 K (quoted by Guo et al., arXiv:1604.07958, 2016).", "The measured Sommerfeld coefficient is 29 mJ/K² per mole of formula units, from 2.8 to 6 K, by thermal-relaxation calorimetry, on a polycrystal (Matsuhira et al., Journal of the Physical Society of Japan, 2009).", "Another published value of the Sommerfeld coefficient is 44.4 mJ/K² per mole of formula units, from the heat capacity (Saha et al., arXiv:cond-mat/0504602, 2005).", "Measured: Sommerfeld coefficient 2.61 mJ/(K²·mol of atoms) (specific heat).", "Measured: Sommerfeld coefficient 1.71 mJ/(K² mol of atoms) (from 2.8 to 6 K, by thermal-relaxation calorimetry, on a polycrystal).", "Measured: band gap 0 eV (filled skutterudite, a metal, no gap)."], "notes_on_the_results": {"notes": ["Through its 12 P, La shares faces with 8 Ru. Through its 6 P, Ru shares faces with 2 La, and corners with 6 Ru (Ru–P–Ru 118°).", "The relaxed crystal is itself among the listed phases, one from the Materials Project, and the Materials Project or the COD lists a sample in its space group.", "No moments survive from a start with parallel spins."]}, "run_times": {"relaxation_and_ground_state": ["r²SCAN single point, 4 runs (17 atoms): from 5 s (5×5×5 k-mesh, light settings) to 9 s (7×7×7 k-mesh) on 4 vCPUs (AMD EPYC), summing to 29 s.", "r²SCAN relaxation (17 atoms, 6×6×6 k-mesh, 4 steps): 9 s on 16 vCPUs (Intel Xeon).", "r²SCAN single point with band energies (17 atoms, 6×6×6 k-mesh, bands at 57 k-points): 11 s on 16 vCPUs (AMD EPYC).", "Together these used 7.3 vCPU-minutes."]}}